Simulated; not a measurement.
{"formula": "K3PrTb2Se6", "space_group": "C2/m", "property": "effective masses", "method": {"name": "r²SCAN+rVV10 without spin–orbit coupling or phonons, as the bare bands' conductivity masses, averaged over each edge's carriers at 300 K", "program": "Our DFT code and BoltzTraP2 26.3.1", "known_error": "We have no test with 4f electrons in the core, and in our tests against HSE06 with spin–orbit coupling, r²SCAN's mean masses were 8% off for the electrons of 12 semiconductors and 13% off for the holes of nine, which were mostly too light."}, "notes": ["A carrier's mass is the harmonic mean over directions.", "The distance to the next band is the least at one k-point, among the states within 0.1 eV of the edge.", "Real 4f levels, which are left out, can lie within the gap, and then take the place of a band edge.", "Coordinates of k are in the reciprocal axes of the conventional cell.", "The remaining notes are on the crystal's structure and ground state.", "Pr and Tb are calculated as trivalent, with their 4f electrons held in the core, so those moments and levels are left out. Their PAW files are pslibrary's, regenerated with an added f projector that was set by agreement with VASP.", "The gap in r²SCAN+rVV10 is usually too narrow, but the 4f levels that are left out, above all Pr's and Tb's, can really lie inside a wide gap, and make the real one narrower still."], "structure": {"cell": {"a": 7.344, "b": 12.72, "c": 7.95, "beta": 107.95}, "sites": [["K", "2a", 0, 0, 0], ["K", "4g", 0, 0.3353, 0], ["Pr", "2d", 0, 0.5, 0.5], ["Tb", "4h", 0, 0.167, 0.5], ["Se", "4i", 0.2277, 0, 0.7105], ["Se", "8j", 0.2416, 0.3288, 0.7111]], "relaxed_in": "r²SCAN+rVV10", "starting_structure": "a calculated one from the Alexandria database"}, "values": {"electron_mass_mₑ": 0.53, "electron_masses_by_direction_mₑ": {"along b": 0.47, "along a": 0.47, "normal to the ab plane": 0.72}, "electron_density_of_states_mass_mₑ": 1.3, "effective_density_of_conduction_states_at_300_K_per_cm3": 3.9e+19, "conduction_bottom_at": "zone-boundary point k = (0, 1, 0)", "distance_to_the_next_conduction_band_eV": 0.36, "hole_mass_mₑ": 0.72, "hole_masses_by_direction_mₑ": {"along a": 0.52, "along b": 0.52, "normal to the ab plane": 2.8}, "hole_density_of_states_mass_mₑ": 1.4, "effective_density_of_valence_states_at_300_K_per_cm3": 3.9e+19, "valence_top_at": "Γ", "distance_to_the_next_valence_band_eV": 0.0}, "ground_state": {"method": "r²SCAN+rVV10", "program": "our DFT code", "energy_above_hull_meV_per_atom": 3, "magnetic_order_without_4f_moments": "none"}, "notes_on_the_results": {"notes": ["Two bands meet at the valence top, to within 5 meV."]}, "run_times": {"this_property": ["Our DFT code, r²SCAN+rVV10 single point with band energies, 6 runs (12 atoms, 3×3×3 k-mesh): from 12 s (bands at 53 k-points) to 32 s (bands at 320 k-points) on 16 vCPUs (Intel Xeon), summing to 2.5 min.", "BoltzTraP2, band interpolation and Boltzmann transport (12 atoms, 6 bands, 770 irreducible k-points): 27 s on 4 vCPUs (Intel Xeon).", "Together these used 41 vCPU-minutes."]}}